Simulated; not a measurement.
{"formula": "Tl2AgIn3F12", "space_group": "R-3m", "property": "refractive index and optical absorption", "method": {"name": "r²SCAN by independent particles, moved to HSE06's gap, without excitons, local fields, phonons or spin–orbit coupling", "program": "dft", "known_error": "In our tests on 54 crystals with direct gaps over 1.2 eV, it missed the refractive index measured below the gap by 3% on average, while Abbe numbers were about a quarter too high, and absorption near the edge was often only half the measured."}, "notes": ["If p, d or f levels of Tl form a band edge, spin–orbit coupling mixes them, which can brighten a weak or forbidden transition, though not one that parity forbids, and can shrink the spread between polarisations.", "The onsets rest on HSE06's gap, which is too narrow in such halides, and leave out excitons, which lower a real edge and so take back part of that error. In our tests on five, that gap lay from 1.5 eV under the measured edge of absorption to 0.3 above it.", "In our tests on five halides of Tl or Pb, HSE06's gap with the coupling was 0.4 to 1.0 eV narrower than the measured one.", "Coordinates of k are in the reciprocal axes of the conventional cell.", "The remaining notes are on the crystal's structure and ground state.", "r²SCAN puts Cu's and Ag's filled d levels too high, so such a compound's gap is typically 1 to 2 eV too narrow, and can close.", "With spin–orbit coupling a gap in r²SCAN is usually too narrow, so it needn't be nearer the real one than the gap without."], "caution": "Some of these results are doubtful; see the notes after them.", "structure": {"cell": {"a": 7.961, "c": 17.052}, "sites": [["Tl", "6c", 0, 0, 0.3759], ["Ag", "3a", 0, 0, 0], ["In", "9d", 0.5, 0, 0.5], ["F", "18h", 0.1265, 0.8735, 0.1534], ["F", "18h", 0.1515, 0.8485, 0.7148]], "relaxed_in": "r²SCAN", "starting_structure": "a calculated one from the Alexandria database"}, "values": {"refractive_index_at_long_wavelengths": 1.6, "electronic_permittivity": 2.55, "refractive_index_at_589_nm": 1.62, "refractive_index_at_589_nm_by_polarisation": {"across c": 1.61, "along c": 1.64}, "birefringence_at_long_wavelengths": 0.027, "birefringence_at_589_nm": 0.029, "abbe_number": 41, "onset_of_direct_absorption_at_1_per_μm_eV": 5.1, "onset_above_band_gap_eV": 0.16, "onset_of_direct_absorption_at_10_per_μm_eV": 5.88, "direct_absorption_at_589_nm_per_μm": 0, "efficiency_of_an_ideal_solar_cell_0.5_μm_thick_by_direct_absorption_percent": 0.0}, "ground_state": {"method": "r²SCAN", "program": "dft", "energy_above_hull_meV_per_atom": 38, "magnetic_order": "none"}, "notes_on_the_results": {"notes": ["Every transition is moved up by 1.20 eV, which makes the least direct gap 4.97 eV, as in HSE06. The band gap in HSE06 is 4.94 eV, and without phonons nothing is absorbed between the two.", "The transition across r²SCAN's least direct gap, at the zone-boundary point k = (0.5, 0, 0.5), is forbidden or nearly so: its Kane energy 2|p|²/m is under 0.01 eV. The first transition at that point whose mean Kane energy is 1 eV or more lies 1.04 eV higher.", "Some polarisation reaches 1 per μm at 5.08 eV, and at 5.48 eV all of them do, a spread of 0.40 eV. By axis, it is first reached at 5.08 eV across c and 5.48 eV along c. In between, the strongest absorption falls back to 1.3 per μm, at 5.47 eV.", "Up to 12 eV, the mean ε₂, smoothed by 0.1 eV, has peaks of 2.2 at 6.2 eV, 2.7 at 7.8 eV, 2.8 at 9.2 eV and 1.9 at 10.0 eV.", "Spin–orbit coupling, which is left out, narrows the least direct gap by 0.07 eV, and may move the onsets by as much."]}, "run_times": {"this_property": ["HSE06 single point with band energies (18 atoms, 3×3×3 k-mesh, bands at 5 k-points): 42 s on 16 vCPUs (Intel Xeon).", "r²SCAN single point with independent-particle optics (18 atoms, 4×4×4 k-mesh, 147 bands, k·p interpolation between the k-points): 74 s on 4 vCPUs (Intel Xeon).", "r²SCAN single point with independent-particle optics (18 atoms, 4×4×4 k-mesh, 1 k-point for the optics, 35 empty bands): 28 s on 4 vCPUs (Intel Xeon).", "Together these used 18 vCPU-minutes."]}}